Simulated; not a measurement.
{"formula": "Ag2ZnSeBr2", "space_group": "Cmc2_1", "property": "orbital make-up of the electronic states", "method": {"name": "r²SCAN+rVV10, with Löwdin's projections of the states", "program": "our DFT code", "known_error": "In our tests on 61 crystals, our DFT code and VASP agreed within 0.05 eV on a centre and 1 point on a share nine times in ten, but another choice of orbitals often changes a share by 10 to 60% of itself, and typically moves a centre by 0.1 eV, or by 0.3 for an early metal's d and 0.7 for a metal's p."}, "notes": ["Our DFT code projects the states on free atoms' orbitals, made orthogonal by Löwdin's method, and our own script averages over energy, so counts and shares are approximate.", "A shell's centre is the mean energy of the middle 80% of its filled states, over all its element's atoms, and its marks are the means around their 10% and 90% points. Its count includes its share of the bonds, so a formally empty shell has one too.", "In our tests against measurement (in arXiv:1505.05245 and arXiv:2007.11150), r²SCAN put the d states of Zn and Cd 1.6 to 3.2 eV too high.", "Energies are from the valence-band top, and states are counted down to −12 eV, or −17 for Zn 3d, Se 4p and Br 4p. A shell may have gaps between its marks, so its centre is a mean and needn't be a level. Weight in a distant band can pull a mark far out, and the centre too.", "The shares of the highest filled and the lowest empty state are means over any states that are degenerate with them. Those within 0.3 eV can differ, since a flatter band nearby can outweigh that state.", "These states are calculated without spin–orbit coupling, which would split Br 4p and Se 4p.", "The remaining notes are on the crystal's structure and ground state.", "r²SCAN+rVV10 puts Cu's and Ag's filled d levels too high, so such a compound's gap is typically 1 to 2 eV too narrow, and can close."], "caution": "Some of these results are doubtful; see the notes after them.", "values": {"filled_shells": {"Ag 4d": {"electrons_per_atom": 9.9, "centre_eV": -2.82, "lower_mark_eV": -4.1, "upper_mark_eV": -1.3}, "Zn 3d": {"electrons_per_atom": 10.0, "centre_eV": -6.5, "lower_mark_eV": -6.7, "upper_mark_eV": -5.9}, "Se 4p": {"electrons_per_atom": 5.1, "centre_eV": -2.16, "lower_mark_eV": -5.2, "upper_mark_eV": -0.3}, "Br 4p": {"electrons_per_atom": 5.6, "centre_eV": -3.25, "lower_mark_eV": -4.8, "upper_mark_eV": -1.1}}, "shares_within_0.3_eV_of_the_valence_band_top_percent": {"Se 4p": 53, "Ag 4d": 25, "Br 4p": 16, "Zn 3d": 1, "the rest": 4}, "shares_within_0.3_eV_of_the_conduction_band_bottom_percent": {"Br 4p": 5, "Se 4p": 4, "Ag 4d": 3, "the rest": 88}, "shares_of_the_highest_filled_state_percent": {"Se 4p": 51, "Ag 4d": 27, "Br 4p": 17, "Zn 3d": 1, "the rest": 4}, "shares_of_the_lowest_empty_state_percent": {"Ag 4d": 3, "Br 4p": 2, "Se 4p": 1, "the rest": 93}}, "structure": {"cell": {"a": 12.058, "b": 7.569, "c": 6.967}, "sites": [["Ag", "8b", 0.1272, 0.1728, 0], ["Zn", "4a", 0, 0.3469, 0.5268], ["Se", "4a", 0, 0.3775, 0.1869], ["Br", "8b", 0.1636, 0.1651, 0.6187]], "relaxed_in": "r²SCAN+rVV10", "starting_structure": "a calculated one from the Alexandria database"}, "ground_state": {"method": "r²SCAN+rVV10", "program": "our DFT code", "energy_above_hull_meV_per_atom": 65, "magnetic_order": "none"}, "notes_on_the_results": {"notes": ["The rest of the states lies in shells that aren't named, such as most elements' outer s, or in no orbital, as between the atoms. At the conduction-band bottom it is so large that the named shells are a poor description. Most metals' empty p shells aren't projected on, so their neighbours' counts and shares take in part of that weight."]}, "run_times": {"this_property": ["Our DFT code, r²SCAN+rVV10 single point with density of states (12 atoms, 4×4×4 k-mesh, 648-point k-mesh for the density of states): 79 s on 16 vCPUs (Intel Xeon)."]}}